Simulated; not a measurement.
{"formula": "Sr2SnSbS5", "space_group": "Cmc2_1", "property": "band gap", "method": {"name": "HSE06, without phonons or spin–orbit coupling, but for the values that name the coupling", "program": "dft", "known_error": "In our tests HSE06 closed several narrow gaps, of up to 0.3 eV, and an optical one of 0.75 eV. A zero can also be false where the real crystal has a lower symmetry."}, "notes": ["The calculation keeps the crystal's symmetry, so it could miss a gap that needs orbitals or charges to order, or atoms to pair."], "structure": {"cell": {"a": 4.349, "b": 17.538, "c": 11.864}, "sites": [["Sr", "4a", 0, 0.1127, 0], ["Sr", "4a", 0, 0.1275, 0.3783], ["Sn", "4a", 0, 0.4432, 0.2324], ["Sb", "4a", 0, 0.2199, 0.6599], ["S", "4a", 0, 0.0387, 0.6375], ["S", "4a", 0, 0.2832, 0.0212], ["S", "4a", 0, 0.3149, 0.327], ["S", "4a", 0, 0.3588, 0.6852], ["S", "4a", 0, 0.4946, 0.9155]], "relaxed_in": "r²SCAN+rVV10", "starting_structure": "a calculated one from the Alexandria database"}, "values": {"band_gap_eV": 0.0, "band_gap_with_spin_orbit_eV": 0.0}, "ground_state": {"method": "r²SCAN+rVV10", "program": "dft", "energy_above_hull_meV_per_atom": 92, "band_gap_eV": 0.0, "band_gap_with_spin_orbit_eV": 0.0, "magnetic_order": "none"}, "notes_on_the_results": {"notes": ["When HSE06 is made self-consistent with spin–orbit coupling, there is still no gap."]}, "run_times": {"this_property": ["HSE06 single point with band energies (18 atoms, 48 k-points, bands at 5 k-points): 34 s on 32 vCPUs (AMD EPYC).", "r²SCAN+SOC single point with band energies (18 atoms, 81 k-points, with a search for the band edges over many further k-points): 1.9 min on 16 vCPUs (AMD EPYC).", "HSE06+SOC single point with band energies (18 atoms, 48 k-points, bands at 2 k-points): 11 min on 16 vCPUs (AMD EPYC).", "r²SCAN single point (18 atoms, 24 k-points): 19 s on 4 vCPUs (AMD EPYC).", "r²SCAN single point (18 atoms, 240 k-points): 21 s on 16 vCPUs (AMD EPYC).", "r²SCAN single point with band energies (18 atoms, 120 k-points, bands at 118 k-points): 50 s on 16 vCPUs (Intel Xeon).", "Together these used 4.0 vCPU-hours."]}}